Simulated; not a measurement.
{"formula": "MnCo4Ga3", "space_group": "R-3m", "property": "electric field gradients and quadrupole couplings", "method": {"name": "r²SCAN", "program": "dft", "known_error": "In our tests on 74 crystals, none a known magnet or with a U, 83 quadrupole couplings lay typically 10% from the measured ones, but small ones can be far off, and in four salts with nearly degenerate d orbitals Fe's Mössbauer splittings were mostly 1.6 to 3 times too large."}, "notes": ["The gradients are for atoms at rest. Vzz is the tensor's principal value of largest size. A coupling is the size of eQVzz/h, for the isotope's tabulated quadrupole moment Q (Stone, IAEA, INDC(NDS)-0833, 2021). A site's number counts its element's sites in the structure's order.", "The gradients are those of the magnetic state, whose order, uneven filling of the orbitals or slight distortion can give a site a gradient or an asymmetry that the structure's symmetry forbids. Where it makes a site's atoms differ, the largest is given. An NQR line leaves out the hyperfine field of that order, which would split it.", "The remaining notes are on the crystal's structure and ground state.", "r²SCAN can give a metal moments that are too large, or that the real one lacks, and can choose the wrong order."], "caution": "Some of these results are doubtful; see the notes after them.", "values": {"sites": {"Mn": {"Vzz_1e21_V_per_m2": -0.03}, "Co1": {"Vzz_1e21_V_per_m2": -1.29, "asymmetry": 0.0, "isotope": "59Co", "quadrupole_coupling_size_MHz": 13.1, "highest_NQR_line_MHz": 2.8}, "Co2": {"Vzz_1e21_V_per_m2": 1.76, "asymmetry": 0.0, "isotope": "59Co", "quadrupole_coupling_size_MHz": 17.9, "highest_NQR_line_MHz": 3.84}, "Ga1": {"Vzz_1e21_V_per_m2": 0.03}, "Ga2": {"Vzz_1e21_V_per_m2": 0.41, "asymmetry": 0.0, "Vzz_axis": "along c (towards a neighbouring Co)", "isotope": "69Ga", "quadrupole_coupling_size_MHz": 1.71, "highest_NQR_line_MHz": 0.855}}}, "structure": {"cell": {"a": 4.051, "c": 19.818}, "sites": [["Mn", "3a", 0, 0, 0], ["Co", "6c", 0, 0, 0.1273], ["Co", "6c", 0, 0, 0.3771], ["Ga", "3b", 0, 0, 0.5], ["Ga", "6c", 0, 0, 0.2548]], "relaxed_in": "r²SCAN", "starting_structure": "a guess, made by putting other elements into another crystal's structure, and relaxing or resizing it with learned potentials"}, "ground_state": {"method": "r²SCAN", "program": "dft", "energy_above_hull_meV_per_atom": 0, "magnetic_order": "antiferromagnetic"}, "notes_on_the_results": {"notes": ["At Ga1, a coarser mesh of k-points changes the gradient by 32%.", "By Löwdin's projections, Ga1's p orbital along the axis of Vzz holds 0.83 electrons, and the two across it 0.84 each on average; Ga2's p orbital along the axis of Vzz holds 0.88 electrons, and the two across it 0.89 each on average. These counts move charge from anions to cations, so they compare only between sites with like neighbours, and to about 0.03 electron. In our tests an imbalance of under 0.2 electron followed the gradient poorly.", "At Mn, Co1 and Co2, a coarser mesh of k-points may change the gradient by up to a quarter, or by 0.04 × 10²¹ V/m² where it is small.", "At Mn the asymmetry comes out as 0.00, and 55Mn's coupling and highest NQR line as 0.237 and 0.071 MHz. Only Vzz is given as a value, and it shows only that the gradient is near zero, since in a metal so small a one may be mostly the k-mesh's noise.", "At Ga1 the asymmetry comes out as 0.00, with Vzz along c (towards a neighbouring Co), and 69Ga's coupling and highest NQR line as 0.109 and 0.055 MHz. Only Vzz is given as a value, and it shows only that the gradient is near zero, since in a metal so small a one may be mostly the k-mesh's noise."]}, "run_times": {"this_property": ["r²SCAN single point with electric field gradients, 2 runs (16 atoms, spin-polarised): 43 s (432 k-points) and 63 s (1,024 k-points) on 16 vCPUs (AMD EPYC).", "r²SCAN single point (16 atoms, 432 k-points, spin-polarised): 33 s on 16 vCPUs (AMD EPYC).", "Together these used 37 vCPU-minutes."]}}